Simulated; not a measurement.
{"formula": "C4H6O3S2", "space_group": "P2_1/c", "property": "band gap", "method": {"name": "HSE06, without phonons or spin–orbit coupling, but for the values that name the coupling", "program": "dft", "known_error": "In our tests on crystals of molecules or rare-gas atoms, HSE06's gap was 2 to 4.6 eV narrower than our G₀W₀'s and 3.8 narrower than one measured band gap, though 0.3 above one edge of absorption."}, "structure": {"cell": {"a": 6.947, "b": 10.56, "c": 8.982, "beta": 93.19}, "sites": [["C", "4e", 0.0452, 0.2305, 0.1183], ["C", "4e", 0.2482, 0.6652, 0.7303], ["C", "4e", 0.2958, 0.1341, 0.9889], ["C", "4e", 0.3546, 0.5932, 0.8545], ["H", "4e", 0.133, 0.6053, 0.6815], ["H", "4e", 0.2817, 0.2044, 0.9002], ["H", "4e", 0.3185, 0.0402, 0.9433], ["H", "4e", 0.3465, 0.686, 0.6424], ["H", "4e", 0.412, 0.1604, 0.0694], ["H", "4e", 0.4931, 0.06, 0.3943], ["O", "4e", 0.1176, 0.3752, 0.5628], ["O", "4e", 0.3813, 0.6337, 0.9818], ["O", "4e", 0.4179, 0.0162, 0.3092], ["S", "4e", 0.1272, 0.1254, 0.6009], ["S", "4e", 0.155, 0.6848, 0.2836]], "relaxed_in": "r²SCAN+rVV10", "starting_structure": "a measured one from the Crystallography Open Database"}, "values": {"band_gap_eV": 4.18, "gap_type": "direct", "valence_top_at": "Γ", "conduction_bottom_at": "Γ", "least_direct_gap_eV": 4.18, "band_gap_with_spin_orbit_eV": 4.18}, "ground_state": {"method": "r²SCAN+rVV10", "program": "dft", "energy_above_hull_meV_per_atom": 212, "band_gap_eV": 3.3, "magnetic_order": "none"}, "notes_on_the_results": {"notes": ["Spin–orbit coupling doesn't change the gap in r²SCAN on this structure, and so is taken not to change HSE06's.", "The remaining notes are on the crystal's structure and ground state.", "Its volume ends 5% smaller than in the measured structure from which it began. The calculation leaves out thermal and zero-point expansion."]}, "run_times": {"this_property": ["HSE06 single point with band energies (60 atoms, 12 k-points, bands at 7 k-points): 35 s on 32 vCPUs (Intel Xeon).", "r²SCAN single point, 2 runs (60 atoms): 10 s (16 k-points) and 23 s (72 k-points) on 16 vCPUs (Intel Xeon).", "r²SCAN single point with band energies, 2 runs (60 atoms, 16 k-points): 13 s (bands at 16 k-points) and 34 s (bands at 69 k-points) on 16 vCPUs.", "r²SCAN+SOC single point with band energies (60 atoms, 16 k-points, with a search for the band edges over many further k-points): 35 s on 16 vCPUs (Intel Xeon).", "Together these used 49 vCPU-minutes.", "Of these, the runs added for a study of the band edges with spin–orbit coupling (methods run: r²SCAN, r²SCAN+SOC) used 31 vCPU-minutes.", "A calculation may also rest on runs that weren't added for it."]}}